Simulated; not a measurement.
{"formula": "SrAl2O(BO3)2", "space_group": "R32", "property": "effective masses", "method": {"name": "r²SCAN without spin–orbit coupling or phonons, as the bare bands' conductivity masses, averaged over each edge's carriers at 300 K", "program": "The DFT code and BoltzTraP2 26.3.1", "known_error": "We have no test on bands as narrow as its holes', whose masses depend strongly on the functional, and whose real carriers often hop as small polarons, while in our tests the electrons' masses of 12 semiconductors were 8% off HSE06's."}, "notes": ["A carrier's mass is the harmonic mean over directions.", "The distance to the next band is the least at one k-point, among the states within 0.1 eV of the edge.", "Coordinates of k are in the reciprocal axes of the conventional cell.", "The remaining notes are on the crystal's structure and ground state.", "The gap in r²SCAN is typically 20 to 30% too narrow, by our tests."], "values": {"electron_mass_mₑ": 0.54, "electron_masses_by_direction_mₑ": {"in the ab plane": 0.57, "along c": 0.5}, "electron_density_of_states_mass_mₑ": 0.54, "effective_density_of_conduction_states_at_300_K_per_cm3": 1e+19, "conduction_bottom_at": "Γ", "distance_to_the_next_conduction_band_eV": 1.88, "hole_mass_mₑ": 8.0, "hole_masses_by_direction_mₑ": {"in the ab plane": 16, "along c": 4.0}, "hole_density_of_states_mass_mₑ": 20, "effective_density_of_valence_states_at_300_K_per_cm3": 2.2e+21, "valence_top_at": "zone-boundary point k = (0.5, 0, 0.5)", "distance_to_the_next_valence_band_eV": 0.0}, "structure": {"cell": {"a": 4.903, "c": 24.115}, "sites": [["Sr", "3a", 0, 0, 0], ["Al", "6c", 0, 0, 0.4304], ["B", "6c", 0, 0, 0.2651], ["O", "3b", 0, 0, 0.5], ["O", "18f", 0.0293, 0.4211, 0.9342]], "relaxed_in": "r²SCAN", "starting_structure": "a calculated one from the Open Quantum Materials Database"}, "ground_state": {"method": "r²SCAN", "program": "dft", "energy_above_hull_meV_per_atom": 23, "magnetic_order": "none"}, "run_times": {"this_property": ["r²SCAN single point with band energies, 2 runs (12 atoms, 64 k-points): 11 s (bands at 42 k-points) and 15 s (bands at 66 k-points) on 4 vCPUs (AMD EPYC).", "r²SCAN single point with band energies, 3 runs (12 atoms, 64 k-points): from 12 s (bands at 242 k-points) to 21 s (bands at 320 k-points) on 16 vCPUs (AMD EPYC), summing to 45 s.", "BoltzTraP2, band interpolation and Boltzmann transport (12 atoms, 3 bands, 314 irreducible k-points): 7 s on 4 vCPUs (AMD EPYC).", "Together these used 14 vCPU-minutes."]}}